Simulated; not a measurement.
{"conductor": "ZrSi2 (C49)", "space_group": "Cmcm", "grain_boundary": "asymmetric 76° boundary (-1 -5 2)/(-1 1 0)", "series": ["Asymmetric high-angle grain boundaries in ZrSi2 (C49)"], "method_of_the_energies": "Plane-wave PAW DFT in our DFT code, at 0 K, without vibrations or spin–orbit coupling. The periodic cell has 276 atoms, and two boundaries about 17 Å apart, which an inversion makes alike. r²SCAN relaxed its atoms (to 0.015 eV/Å, on a coarser mesh, and without the program's test for saddles) and its third vector. The energies are single points on a mesh of 14 k-points in the whole zone, in a single layer along the normal, with a Gaussian smearing of 0.15 eV extrapolated to none, and with the search for lower electronic states on. Those in PBEsol and RPBE are on r²SCAN's structures, scaled evenly to each method's own bulk volume. The plane waves fade out smoothly around 450 eV in r²SCAN, 450 eV in PBEsol and 450 eV in RPBE. The boundary's energy is the excess over the perfect crystal, strained as each grain is, on the same k-points in the plane, so that much of their error cancels.", "method_of_the_resistance": "Landauer transmission at zero bias between two semi-infinite perfect crystals, from plane-wave PAW DFT in our DFT code, in r²SCAN, PBEsol and LAK (the meta-GGA of Lebeda, Aschebrock and Kümmel), all on one structure. The junction's potential comes from a slab of 387 atoms, with about 15 Å or more of each crystal, k-points that span 38 Å or more, a Gaussian smearing of 0.1 eV and no search for lower electronic states. Each crystal's potential comes from a bulk run of its own. The plane waves fade out smoothly around 300 eV in r²SCAN, 300 eV in PBEsol and 570 eV in LAK. The conductance per area, G, is averaged over the electrons' energies at 300 K, with the atoms at rest, and is summed over 38 inequivalent k-points in r²SCAN, on a fixed mesh of 12×6. With G₁ and G₂ the perfect crystals' ballistic conductances, the specific resistance is 1/G − (1/G₁ + 1/G₂)/2, a formula that takes the arriving electrons' directions to be randomised. 1 fΩ m² is 10⁻¹⁵ Ω m². The junction is one boundary of the periodic cell, cut midway to the next on each side, and not relaxed again. The program's second, refined self-consistent run was left out.", "structure_found_by": "Learned potentials only proposed the structures. 4 independent searches, and one more from their best, made 12,909 trials on the learned PET-MAD-XS, many with annealing, that varied the grains' slide and the boundary's number of atoms, and exchanged unlike atoms, at the crystal's own composition. The learned PET-MAD ranked the best, and another learned potential annealed the lowest again. r²SCAN relaxed 19 candidates, and this is the lowest that ended soundly, as the relaxation's mesh ranked them. No larger repeat was tried, and the search kept the boundary to a layer about 10 Å thick.", "tests": "These tests began from our usual meshes, which have a single layer of k-points along the normal. We tested one randomly drawn high-angle boundary in each of nine conductors, in r²SCAN. Grains about 1.7 times as thick changed the energy by at most 3%. Outside MoSi2, they changed the resistance by 4% in Cu and by under 2% in the rest. In six, 18 Å of each crystal in place of 11, and a finer sum over k-points, each changed the resistance by under 1%. MoSi2's changed by 7% with a longer slab and by 2% with a finer sum. Searches twice as long, from other seeds, changed the energy by at most 1.9% for eight boundaries in elemental metals and eight in compounds, but two of their resistances by 5 and 9%. For one boundary each in CoAl, RhAl, IrAl, NiSi and NiSi2, 22 Å of each crystal in place of 15 changed the resistance by at most 0.4%, though a crystal's potential had strayed by up to 0.5 eV. On 15 ordered grain boundaries in 11 conductors, 25 Å of each crystal in the slab changed the resistance by at most 0.5%. As a second code, SIESTA with TBtrans repeated 21 of our smaller general boundaries and faults in PBEsol, on the same structures and by the same formula. Of those, 9 had guests, and all were drawn at random. Our DFT code's whole resistance differed from SIESTA's by a median 0.9%, and by at most 19%.", "lab_check": "We found no usable measurement of the resistance of a boundary or fault in such a compound. On elemental metals' clean boundaries this method missed its lab check, as in earlier studies, since real polycrystals resisted up to several times as much. These energies haven't been compared with measurements.", "geometry": {"chosen": "At random, from the boundaries with unlike planes on the two sides that fit a small periodic cell, are turned by over 15° and lie over 10° from a symmetric one. It stands for a general boundary, but isn't a draw from a real film's.", "lower grain": {"plane": "(-1 -5 2)", "along_x": "[1 -1 -2]"}, "upper grain": {"plane": "(-1 1 0)", "along_x": "[-1 -1 -2]"}, "disorientation_deg": 76, "that_smallest_equivalent_rotation's_axis_from_the_boundary's_normal_deg": 79, "largest_strain_of_either_grain_in_the_plane_percent": 0.92, "r²SCAN_lattice_constants_A": [3.688, 14.865, 3.666]}, "energy_J_m2": {"r²SCAN": 1.23, "PBEsol": 1.29, "RPBE": 1.13}, "resistance": {"r²SCAN": {"specific_resistance_fOhm_m2": 4.57, "conductance_per_fOhm_m2": 0.1307, "perfect_crystal's_ballistic_conductance_per_fOhm_m2": {"lower grain": 0.334, "upper grain": 0.315}, "percent_of_channels_reflected": {"lower grain": 60.9, "upper grain": 58.5}, "percent_that_must_reflect_for_want_of_a_channel_at_the_same_wavevector_of_this_cell": {"lower grain": 13.0, "upper grain": 8.0}, "change_in_the_resistance_on_every_other_k_point_percent": 1.3}, "PBEsol": {"specific_resistance_fOhm_m2": 4.54, "conductance_per_fOhm_m2": 0.1328, "perfect_crystal's_ballistic_conductance_per_fOhm_m2": {"lower grain": 0.344, "upper grain": 0.326}, "percent_of_channels_reflected": {"lower grain": 61.4, "upper grain": 59.2}, "percent_that_must_reflect_for_want_of_a_channel_at_the_same_wavevector_of_this_cell": {"lower grain": 13.0, "upper grain": 8.0}, "change_in_the_resistance_on_every_other_k_point_percent": 0.3}, "LAK": {"specific_resistance_fOhm_m2": 4.5, "conductance_per_fOhm_m2": 0.1316, "perfect_crystal's_ballistic_conductance_per_fOhm_m2": {"lower grain": 0.335, "upper grain": 0.311}, "percent_of_channels_reflected": {"lower grain": 60.7, "upper grain": 57.7}, "percent_that_must_reflect_for_want_of_a_channel_at_the_same_wavevector_of_this_cell": {"lower grain": 14.0, "upper grain": 8.0}, "change_in_the_resistance_on_every_other_k_point_percent": 0.2}}, "its_range_across_methods_as_percent_of_their_mean": 1.5, "resistivity_that_one_such_boundary_across_a_line_every_10_nm_would_add_uOhm_cm": {"r²SCAN": 45.7, "PBEsol": 45.4, "LAK": 45.0}, "resistance_over_that_of_a_wall_that_scatters_every_electron_at_random": {"r²SCAN": 1.5, "PBEsol": 1.5, "LAK": 1.5}, "copper_by_the_same_methods": {"of": "the mean of six asymmetric high-angle grain boundaries", "specific_resistance_fOhm_m2": {"r²SCAN": 0.185, "PBEsol": 0.184, "LAK": 0.19}, "this_one's_over_that": {"r²SCAN": 25, "PBEsol": 25, "LAK": 24}}, "another_form_of_this_boundary": {"about": "In r²SCAN, the highest form on which one of the searches ended, as the relaxation's mesh ranked them.", "energy_J_m2": 1.23, "specific_resistance_fOhm_m2": 4.57}, "the_boundary": {"about": "In r²SCAN, against the perfect crystal with as many atoms. An atom is disturbed if its dozen or so nearest neighbours lie, as a root mean square, over 0.24 Å from their places on either side, where one of the wrong element counts as missing.", "repeat's_area_A2": 140.1, "excess_volume_A3_per_A2": 0.25, "disturbed_atoms_per_nm2": 36.4, "thickness_of_their_layer_A": 9.6, "change_in_pairs_within_3.22_A_per_nm2": {"Si–Si": 4.3, "Si–Zr": -12.8, "Zr–Zr": 0.7}, "shortest_distances_A": {"Si–Si": {"here": 2.29, "in_the_bulk": 2.39}, "Si–Zr": {"here": 2.61, "in_the_bulk": 2.72}, "Zr–Zr": {"here": 3.0, "in_the_bulk": 3.64}}, "roomiest_hole's_distance_to_its_atoms_A": {"here": 2.47, "in_the_bulk": 2.04}}, "structure": {"repeat_in_the_plane_A": [[8.4904, 0.0, 0.0], [0.3058, 16.5042, 0.0]], "lower_crystal": {"fills_the_heights_below_A": 0.0, "vectors_A": [[0.1529, 8.2521, 0.0], [-8.4904, 0.0, 0.0], [-0.8548, -3.3084, 1.4364]], "atoms_A": [["Zr", 9.993, 11.953, 2.112], ["Zr", -1.044, 12.803, -2.112], ["Si", 3.409, 12.786, 0.348], ["Si", 5.54, 11.97, -0.348], ["Si", 1.617, 11.981, -2.513], ["Si", 7.332, 12.775, 2.513]]}, "atoms_between_A": [["Si", 3.272, 4.542, 0.335], ["Si", 8.402, 5.367, 0.34], ["Si", 3.403, 12.768, 0.378], ["Si", 8.537, 13.607, 0.391], ["Zr", 2.211, 7.011, 0.669], ["Zr", 2.353, 15.248, 0.7], ["Zr", 5.735, 6.191, 0.758], ["Zr", 5.872, 14.432, 0.777], ["Si", 8.187, 16.09, 1.073], ["Si", 4.539, 0.421, 1.079], ["Si", 8.029, 7.829, 1.089], ["Si", 4.673, 8.663, 1.092], ["Si", 2.386, 1.233, 1.741], ["Si", 7.567, 2.067, 1.761], ["Si", 2.552, 9.478, 1.787], ["Si", 7.682, 10.313, 1.815], ["Zr", 1.358, 3.701, 2.098], ["Zr", 1.491, 11.956, 2.15], ["Zr", 4.898, 2.894, 2.161], ["Zr", 5.007, 11.132, 2.231], ["Si", 7.19, 4.531, 2.516], ["Si", 3.827, 5.35, 2.528], ["Si", 7.322, 12.783, 2.544], ["Si", 3.97, 13.592, 2.569], ["Si", 1.694, 6.155, 3.211], ["Si", 7.009, 15.286, 3.214], ["Si", 6.848, 6.998, 3.244], ["Si", 1.885, 14.429, 3.3], ["Zr", 0.521, 0.394, 3.522], ["Zr", 0.647, 8.651, 3.549], ["Zr", 4.31, 16.083, 3.567], ["Zr", 4.171, 7.818, 3.628], ["Si", 6.359, 1.228, 3.893], ["Si", 2.984, 2.056, 3.898], ["Si", 6.48, 9.463, 3.918], ["Si", 3.072, 10.306, 3.976], ["Si", 6.03, 3.706, 4.643], ["Si", 0.885, 2.832, 4.675], ["Si", 1.025, 11.182, 4.767], ["Si", 6.077, 11.95, 4.786], ["Zr", 8.3, 5.29, 5.018], ["Zr", 8.41, 13.654, 5.064], ["Zr", 3.362, 4.49, 5.101], ["Zr", 3.414, 12.796, 5.157], ["Si", 5.754, 14.4, 5.243], ["Si", 2.276, 6.963, 5.372], ["Si", 5.631, 6.12, 5.434], ["Si", 2.033, 15.311, 5.529], ["Si", 5.172, 0.504, 5.93], ["Si", 5.265, 8.674, 6.126], ["Si", 0.177, 7.76, 6.135], ["Zr", 7.563, 10.211, 6.333], ["Zr", 7.46, 2.016, 6.373], ["Zr", 2.572, 1.276, 6.405], ["Zr", 2.461, 9.415, 6.449], ["Si", 4.894, 11.051, 6.838], ["Si", 4.037, 15.07, 6.843], ["Si", 1.436, 3.708, 6.87], ["Si", 4.861, 2.807, 6.964], ["Si", 7.248, 15.64, 7.048], ["Si", 0.636, 12.164, 7.243], ["Si", 4.467, 5.289, 7.567], ["Si", 7.784, 4.356, 7.699], ["Si", 0.885, 14.512, 7.728], ["Si", 0.497, 0.429, 7.805], ["Zr", 6.83, 6.843, 7.871], ["Zr", 1.806, 6.256, 7.917], ["Si", 2.752, 11.603, 7.93], ["Si", 4.078, 7.878, 8.019], ["Si", 0.388, 8.776, 8.382], ["Si", 7.387, 11.802, 8.834], ["Si", 5.722, 15.074, 8.864], ["Si", 3.64, 1.945, 8.88], ["Zr", 6.145, 9.45, 9.183], ["Zr", 2.932, 15.883, 9.239], ["Zr", 4.741, 12.583, 9.309], ["Zr", 0.999, 2.644, 9.311], ["Zr", 5.995, 3.156, 9.68], ["Si", 8.485, 5.854, 9.815], ["Zr", 2.731, 9.54, 9.921], ["Zr", 1.173, 12.914, 9.974], ["Zr", 7.978, 16.188, 10.003], ["Zr", 4.347, 6.269, 10.106], ["Si", 4.983, 0.498, 10.356], ["Si", 8.558, 10.355, 10.447], ["Si", 3.285, 3.766, 10.457], ["Si", 6.973, 13.669, 10.485], ["Si", 1.849, 7.048, 10.671], ["Si", 6.827, 7.365, 10.853], ["Si", 3.533, 14.081, 11.164], ["Si", 5.127, 10.773, 11.212], ["Si", 1.561, 0.873, 11.224], ["Si", 8.353, 4.093, 11.294], ["Si", 7.803, 1.827, 11.508], ["Si", 4.692, 8.481, 11.547], ["Si", 3.02, 11.775, 11.557], ["Si", 1.384, 15.08, 11.567], ["Si", 6.169, 5.116, 11.583], ["Si", 4.537, 2.355, 12.219], ["Si", 1.27, 8.896, 12.236], ["Si", 8.156, 12.174, 12.272], ["Si", 6.523, 15.506, 12.306], ["Si", 2.894, 5.579, 12.335], ["Zr", 7.093, 9.604, 12.734], ["Zr", 3.832, 16.264, 12.768], ["Zr", 5.459, 12.954, 12.779], ["Zr", 0.184, 6.351, 12.788], ["Zr", 1.852, 3.028, 12.819], ["Zr", 3.538, 9.983, 13.54], ["Zr", 1.907, 13.293, 13.542], ["Zr", 8.448, 0.095, 13.557], ["Zr", 6.802, 3.382, 13.564], ["Zr", 5.162, 6.667, 13.563], ["Si", 7.713, 14.038, 14.049], ["Si", 0.847, 10.731, 14.051], ["Si", 5.761, 0.834, 14.052], ["Si", 2.481, 7.431, 14.063], ["Si", 4.123, 4.106, 14.086], ["Si", 5.98, 11.147, 14.74], ["Si", 7.59, 7.852, 14.748], ["Si", 4.337, 14.467, 14.756], ["Si", 2.4, 1.253, 14.771], ["Si", 0.746, 4.558, 14.779], ["Si", 3.827, 12.165, 15.127], ["Si", 5.446, 8.858, 15.134], ["Si", 2.182, 15.465, 15.144], ["Si", 0.239, 2.256, 15.155], ["Si", 7.085, 5.554, 15.157], ["Si", 0.435, 12.583, 15.845], ["Si", 2.071, 9.283, 15.846], ["Si", 3.706, 5.989, 15.858], ["Si", 7.295, 15.886, 15.859], ["Si", 5.342, 2.673, 15.864], ["Zr", 7.879, 10.028, 16.354], ["Zr", 6.241, 13.327, 16.357], ["Zr", 1.018, 6.731, 16.368], ["Zr", 4.3, 0.121, 16.372], ["Zr", 2.654, 3.423, 16.385]], "upper_crystal": {"fills_the_heights_above_A": 16.747, "vectors_A": [[-1.6369, 3.3008, 0.0], [-6.8535, -3.3008, 0.0], [0.7991, 0.3861, 3.5804]], "atoms_A": [["Zr", 13.661, 6.683, 13.544], ["Zr", 2.663, 3.425, 16.369], ["Si", 7.083, 5.555, 15.143], ["Si", 9.241, 4.553, 14.77], ["Si", 5.344, 2.678, 15.85], ["Si", 10.979, 7.43, 14.062]]}}, "run_times": ["r²SCAN relaxation of the bulk, in our DFT code (6 atoms): 9 s on one H100.", "r²SCAN relaxation of the two strained crystals, in our DFT code (6 atoms): 52 s on one H100.", "search for the boundary's low forms, on the learned potentials PET-MAD-XS and PET-MAD, 5 runs: 6,225 to 6,273 s each on 32 vCPUs (AMD EPYC, Intel Xeon).", "anneals by molecular dynamics, and relaxations with a learned potential, and not DFT, 2 runs (264 to 276 atoms): 527 to 689 s each on one shared H100.", "r²SCAN relaxation of a form of the boundary, in our DFT code, 19 runs (264 to 276 atoms): 13 to 22 s each on one H100.", "r²SCAN single points of the grains' perfect crystals, in our DFT code, 2 runs (6 atoms): 10 to 17 s each on one H100.", "r²SCAN single point of the bicrystal, in our DFT code, 2 runs (276 atoms): 49 to 61 s each on one H100.", "PBEsol relaxation of the bulk, in our DFT code (6 atoms): 12 s on one H100.", "PBEsol single point of the bicrystal, in our DFT code (276 atoms): 29 s on one H100.", "PBEsol single points of the grains' perfect crystals, in our DFT code (6 atoms): 12 s on one H100.", "RPBE relaxation of the bulk, in our DFT code (6 atoms): 14 s on one H100.", "RPBE single point of the bicrystal, in our DFT code (276 atoms): 25 s on one H100.", "RPBE single points of the grains' perfect crystals, in our DFT code (6 atoms): 15 s on one H100.", "r²SCAN transmission in our DFT code, 2 runs (387 atoms): 157 to 179 s each on one H100.", "PBEsol transmission in our DFT code (387 atoms): 155 s on one H100.", "LAK transmission in our DFT code (387 atoms): 594 s on one H100."]}